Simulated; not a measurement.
{"formula": "GdRu2SiC", "space_group": "Cmcm", "property": "dilute substitutional solute", "of": {"solute": "P"}, "method": {"name": "r²SCAN supercell, relaxed in a fixed cell and corrected for its strain", "program": "dft", "known_error": "In pure non-magnetic metals, plain r²SCAN missed 22 measured heats of solution by 0.13 eV on average and up to 0.5, 32 changes of volume by 0.6 Å³ and up to 3.8, with transition metals' the worst, and 18 bindings with a vacancy by 0.07 eV and up to 0.2, and all three heats at saturation were 0.3 to 0.7 eV too high; no compound was checked; no magnet was checked in this functional."}, "notes": ["The remaining notes are on the crystal's structure and ground state.", "r²SCAN can choose the wrong magnetic order in a metal."], "values": {"replaces": "Si", "heat_of_solution_from_its_element_eV": -2.82, "chemical_potential_of_the_replaced_atom_for_that_heat_from_its_element_eV": -2.25, "heat_of_solution_at_saturation_eV": -0.11, "change_of_volume_Å3_per_solute_atom": -2.0}, "structure": {"cell": {"a": 3.835, "b": 11.052, "c": 7.133}, "sites": [["Gd", "4c", 0, 0.4509, 0.25], ["Ru", "8f", 0, 0.1642, 0.0574], ["Si", "4c", 0, 0.7297, 0.25], ["C", "4a", 0, 0, 0]], "relaxed_in": "r²SCAN", "starting_structure": "a measured one from the Crystallography Open Database"}, "ground_state": {"method": "r²SCAN", "program": "dft", "energy_above_hull_meV_per_atom": 0, "magnetic_order": "antiferromagnetic"}, "notes_on_the_results": {"notes": ["One atom of P took the place of one of Si or C or Ru or Gd in an antiferromagnetic supercell of 80 atoms that repeats every 10.7 Å, and the atoms were relaxed in the fixed cell. Each of four unlike sites was calculated.", "Its heat of solution on Si is −2.82 eV, counted from black P (space group Cmce; measured enthalpies usually start from red P or else from white P, which lies higher), so dissolving it gives off heat. That is for the growth of the host that favours the solute most, with a chemical potential, counted from the element at 0 K, of −2.25 eV for Si, in equilibrium with elemental Ru, solid GdRu₂ (structure by analogy) and solid Gd₇Ru₄C₉ (structure by analogy). The heat would be −1.11 eV on C, 0.16 eV on Ru and 3.18 eV on Gd, in the growth that favours each. So those differences needn't be site preferences. The P prefers the site of Si to that of C by 1.99 eV where the host is grown poorest in Si, and the site of Si to that of C by 1.44 eV where it is poorest in C or Ru or Gd. At saturation the heat on Si is −0.11 eV, with chemical potentials, counted from the elements at 0 K, of −2.11 eV for P and −1.64 eV for Si, in equilibrium with solid GdRu₂CP (structure by analogy). That heat depends on how stable solid GdRu₂CP really is, for which only a predicted structure was used. With little or no cost even then, it may dissolve far beyond the dilute limit, or form a compound that isn't listed.", "With the P on Si, relaxing moves the nearest atoms: 6 Ru by 0.03 Å inwards. The P stays on the site, and as nearest neighbours has 6 Ru at 2.44 Å. By the cell's stress and the host's bulk modulus, each atom of P would shrink the crystal by 2.0 Å³, or 13% of a mean atom's volume. The P has next to no moment.", "On C the P would change the volume by +9.8 Å³, and has 2 Ru at 2.10 Å. On Ru it would change the volume by −2.6 Å³, and has 1 C at 1.79 Å. On Gd it would change the volume by +0.4 Å³, ends 1.07 Å off the site, and has 2 Si at 2.34 to 2.63 Å and 4 Ru at 2.58 to 2.65 Å.", "No site between the atoms was calculated. Each cell was relaxed again after the P had been pushed 0.3 Å off its place, so that no symmetry could hold it. That gained no more than 0.02 eV. A lower form may still have been missed. Zero-point motion and the entropy of vibrations are left out."]}, "run_times": {"this_property": ["Choice of a supercell: 2 s on 16 vCPUs (AMD EPYC).", "r²SCAN single point, 5 runs (spin-polarised): from 81 s (20 atoms, 480 k-points) to 14 min (80 atoms, 120 k-points) on 16 vCPUs (Intel Xeon), summing to 32 min.", "r²SCAN single point, 2 runs (80 atoms, 120 k-points, spin-polarised): 10 to 11 min each on 32 vCPUs (Intel Xeon).", "r²SCAN relaxation in a fixed cell, 12 runs (80 atoms, 12 k-points, spin-polarised): from 1.9 min (6 steps) to 7.5 min (14 steps) on 16 vCPUs, summing to 51 min.", "Together these used 34 vCPU-hours.", "Its runs, timed or not, include those on the perfect crystal, but not any shared ones behind its elements' energies and its competing phases."]}}